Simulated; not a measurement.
{"formula": "Ba2ZnSb", "space_group": "Amm2", "property": "electric field gradients and quadrupole couplings", "method": {"name": "r²SCAN+rVV10", "program": "dft", "known_error": "In our tests on 74 crystals, none a known magnet or with a U, 83 quadrupole couplings lay typically 10% from the measured ones, but small ones can be far off, and in four salts with nearly degenerate d orbitals Fe's Mössbauer splittings were mostly 1.6 to 3 times too large."}, "notes": ["The gradients are for atoms at rest. Vzz is the tensor's principal value of largest size. A coupling is the size of eQVzz/h, for the isotope's tabulated quadrupole moment Q (Stone, IAEA, INDC(NDS)-0833, 2021). A site's number counts its element's sites in the structure's order.", "Spin–orbit coupling is left out, which can move the gradients at and beside Sb. In our tests it moved some heavy elements' by next to nothing, and Bi's in Bi₂Se₃ by over half.", "The gradients are those of the magnetic state, whose order, uneven filling of the orbitals or slight distortion can give a site a gradient or an asymmetry that the structure's symmetry forbids. Where it makes a site's atoms differ, the largest is given. An NQR line leaves out the hyperfine field of that order, which would split it.", "The remaining notes are on the crystal's structure and ground state.", "r²SCAN+rVV10 can give a metal moments that are too large, or that the real one lacks, and can choose the wrong order."], "caution": "Some of these results are doubtful; see the notes after them.", "values": {"sites": {"Ba1": {"Vzz_1e21_V_per_m2": 4.58, "asymmetry": 0.54, "isotope": "137Ba", "quadrupole_coupling_size_MHz": 26.1, "highest_NQR_line_MHz": 13.7}, "Ba2": {"Vzz_1e21_V_per_m2": 2.17, "asymmetry": 0.4, "isotope": "137Ba", "quadrupole_coupling_size_MHz": 12.4, "highest_NQR_line_MHz": 6.36}, "Zn": {"Vzz_1e21_V_per_m2": -1.76, "asymmetry": 0.45, "isotope": "67Zn", "quadrupole_coupling_size_MHz": 5.19, "highest_NQR_line_MHz": 1.5}, "Sb": {"Vzz_1e21_V_per_m2": -11.0, "asymmetry": 0.52, "Vzz_axis": "along b", "isotope": "121Sb", "quadrupole_coupling_size_MHz": 145, "highest_NQR_line_MHz": 41.4}}}, "structure": {"cell": {"a": 4.708, "b": 4.989, "c": 12.551}, "sites": [["Ba", "2a", 0, 0, 0], ["Ba", "2b", 0.5, 0, 0.2757], ["Zn", "2a", 0, 0, 0.7127], ["Sb", "2b", 0.5, 0, 0.5692]], "relaxed_in": "r²SCAN+rVV10", "starting_structure": "a calculated one from the Alexandria database"}, "ground_state": {"method": "r²SCAN+rVV10", "program": "dft", "energy_above_hull_meV_per_atom": 135, "magnetic_order": "ferromagnetic", "kind_of_order_is_decided_in_this_method": false}, "notes_on_the_results": {"notes": ["By Löwdin's projections, Sb's p orbital along the axis of Vzz holds 1.36 electrons, and the two across it 1.36 each on average. These counts move charge from anions to cations, so they compare only between sites with like neighbours, and to about 0.03 electron. In our tests an imbalance of under 0.2 electron followed the gradient poorly.", "At Ba1, Ba2 and Zn, a coarser mesh of k-points may change the gradient by up to a quarter, or by 0.04 × 10²¹ V/m² where it is small.", "The remaining notes are on the crystal's structure and ground state.", "The magnetic order is undecided, since no order with opposed spins was tried."]}, "run_times": {"this_property": ["r²SCAN+rVV10 single point with electric field gradients, 2 runs (4 atoms, spin-polarised): 85 s (2,646 k-points) and 3.3 min (6,912 k-points) on 16 vCPUs (Intel Xeon).", "r²SCAN+rVV10 single point (4 atoms, 1,440 k-points, spin-polarised): 63 s on 16 vCPUs (AMD EPYC).", "Together these used 92 vCPU-minutes."]}}